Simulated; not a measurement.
{"formula": "Rb2ZnI4", "space_group": "P2_1/m", "property": "effective masses", "method": {"name": "r²SCAN+rVV10 without spin–orbit coupling or phonons, as the bare bands' conductivity masses, averaged over each edge's carriers at 300 K", "program": "The DFT code and BoltzTraP2 26.3.1", "known_error": "In our tests against HSE06 with spin–orbit coupling, r²SCAN's mean masses were 8% off for the electrons of 12 semiconductors and 13% off for the holes of nine, which were mostly too light."}, "notes": ["A carrier's mass is the harmonic mean over directions.", "The distance to the next band is the least at one k-point, among the states within 0.1 eV of the edge.", "Spin–orbit coupling on its heavy atoms can change the masses markedly.", "The remaining notes are on the crystal's structure and ground state.", "The gap of a halide in r²SCAN+rVV10 is typically 25 to 35% too narrow, by our tests.", "With spin–orbit coupling a gap in r²SCAN+rVV10 is usually too narrow, so it needn't be nearer the real one than the gap without."], "structure": {"cell": {"a": 7.567, "b": 8.058, "c": 10.287, "beta": 109.81}, "sites": [["Rb", "2e", 0.1942, 0.25, 0.0376], ["Rb", "2e", 0.2967, 0.25, 0.5869], ["Zn", "2e", 0.8037, 0.25, 0.2163], ["I", "2e", 0.5798, 0.25, 0.3596], ["I", "2e", 0.6308, 0.25, 0.9472], ["I", "4f", 0.0256, 0.5066, 0.2799]], "relaxed_in": "r²SCAN+rVV10", "starting_structure": "a calculated one from the Materials Project"}, "values": {"electron_mass_mₑ": 0.47, "electron_masses_by_direction_mₑ": {"along b": 0.38, "at 13° from c": 0.41, "at 13° from the normal to the bc plane": 0.82}, "electron_density_of_states_mass_mₑ": 0.47, "effective_density_of_conduction_states_at_300_K_per_cm3": 8e+18, "conduction_bottom_at": "Γ", "distance_to_the_next_conduction_band_eV": 0.51, "hole_mass_mₑ": 0.93, "hole_masses_by_direction_mₑ": {"along b": 0.33, "at 7° from a": 5.0, "at 7° from the normal to the ab plane": 31}, "hole_density_of_states_mass_mₑ": 2.3, "effective_density_of_valence_states_at_300_K_per_cm3": 8.9e+19, "valence_top_at": "Γ", "distance_to_the_next_valence_band_eV": 0.03}, "ground_state": {"method": "r²SCAN+rVV10", "program": "dft", "energy_above_hull_meV_per_atom": 0, "magnetic_order": "none"}, "run_times": {"this_property": ["r²SCAN+rVV10 single point with band energies, 6 runs (14 atoms, 3×3×3 k-mesh): from 15 s (bands at 35 k-points) to 47 s (bands at 320 k-points) on 16 vCPUs (AMD EPYC), summing to 3.4 min.", "BoltzTraP2, band interpolation and Boltzmann transport (14 atoms, 7 bands, 710 irreducible k-points): 20 s on 4 vCPUs (AMD EPYC).", "Together these used 55 vCPU-minutes."]}}